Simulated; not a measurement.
{"formula": "Ga0.75Cu0.25N", "space_group": "P6_3mc", "property": "random alloy", "of": {"alloy": "Ga1-xCuxN", "x": 0.25}, "method": {"name": "r²SCAN on a special quasirandom cell of 64 atoms, at 0 K and without the entropy of mixing", "program": "The DFT code, and icet 4.0 for the arrangement", "known_error": "We have no test on such alloys, and in our tests on eight alloys of two metals, the mixing energy missed the measured or fitted one by 17 meV per atom on average, and by 48 in Cu–Au."}, "notes": ["The cell's spins were started in the ferromagnetic order that was found for CuN. No other start was tried, so a lower state may exist, and a real alloy's spins may be disordered. The mixing energy is taken from each end member's own lowest state, which for GaN has no moments.", "In our tests on metals, r²SCAN made strong magnets' moments 14% too large on average, and gave moments to many that have no magnetic order, which can also shift a mixing energy.", "Without a U, r²SCAN's gap in a compound with moments on an open d shell can be several times too narrow, or missing.", "The distances are means over each shared site's 4 nearest atoms.", "The formation energy is relative to fcc Cu, α-Ga and N₂ molecules."], "structure": {"cell": {"a": 3.179, "c": 5.174}, "sites": [[{"Ga": 0.75, "Cu": 0.25}, "2b", "1/3", "2/3", 0], ["N", "2b", "1/3", "2/3", 0.376]], "relaxed_in": "r²SCAN", "starting_structure": "one between the relaxed GaN and CuN, both begun in the structure of GaN, which is a calculated one from the Materials Project"}, "values": {"mixing_energy_meV_per_atom": 85.7, "interaction_parameter_eV_per_shared_site": 0.914, "formation_energy_eV_per_atom": -0.163, "net_spin_moment_μB_per_atom": 0.15, "mean_sizes_of_spin_moments_in_atomic_spheres_μB": {"Cu": 0.56, "N": 0.15}, "density_g_per_cm3": 6.03, "volume_Å3_per_atom": 11.32, "volume_above_vegards_law_percent": 1.2, "mean_nearest_neighbour_distances_Å": {"Ga–N": 1.94, "Cu–N": 1.96}}, "ground_state": {"method": "r²SCAN", "program": "dft", "energy_above_hull_meV_per_atom": 329}, "notes_on_the_results": {"notes": ["The cell has no gap in r²SCAN, so HSE06 wasn't run.", "Among measured and predicted phases the hull is of GaN (P6_3mc), solid N2 (Pa-3) and Cu, and lies 243 meV per atom below the end members in this structure, from which the mixing energy is taken.", "The mixing energy takes the end members on the cell's own k-points, and would be 85.8 meV per atom with them on their usual meshes. In our tests on small cells of metals, the k-points left errors of up to 4 meV per atom in the mixing energy.", "Of its spins, 1 of the 8 on Cu ended against the net moment, and none had turned over.", "The structure is the supercell's average, in GaN's symmetry, and the atoms lie up to 0.08 Å from its sites. A learned potential took the relaxation's first steps, and DFT finished it."]}, "run_times": {"this_property": ["r²SCAN single point, 3 runs (4 atoms): from 4 s (245 k-points, spin-polarised) to 14 s (2,000 k-points) on 4 vCPUs, summing to 23 s.", "r²SCAN relaxation (4 atoms, 245 k-points, 4 steps): 4 s on 4 vCPUs (Intel Xeon).", "r²SCAN single point with band energies, 2 runs (4 atoms, 245 k-points): 5 s (bands at 3 k-points) and 7 s (bands at 125 k-points) on 4 vCPUs (Intel Xeon).", "The learned potential PET-MAD, first guess at the structure, which DFT may not use (4 atoms): 16 s on 4 vCPUs (AMD EPYC).", "r²SCAN single point, 11 runs: from 4 s (4 atoms, 245 k-points, spin-polarised) to 31 s (4 atoms, 2,000 k-points, spin-polarised) on 4 vCPUs (AMD EPYC), summing to 2.2 min.", "r²SCAN single point, 2 runs (spin-polarised): 11 s (8 atoms, 576 k-points, light settings) and 6.8 min (64 atoms, 5×5×5 k-mesh) on 16 vCPUs (AMD EPYC).", "r²SCAN relaxation, 5 runs (4 atoms, spin-polarised): from 12 s (486 k-points, 4 steps) to 19 s (320 k-points, 9 steps) on 4 vCPUs (AMD EPYC), summing to 79 s.", "r²SCAN relaxation, 3 runs: from 14 s (4 atoms, 6,292 k-points, 9 steps) to 7.0 min (64 atoms, 4×4×4 k-mesh, spin-polarised, 5 steps) on 16 vCPUs (AMD EPYC), summing to 7.5 min.", "r²SCAN single point with band energies (4 atoms, 6,292 k-points, bands at 356 k-points, spin-polarised): 16 s on 16 vCPUs (AMD EPYC).", "The learned potential PET-OMat, relaxations of the shaken end members, with the choice of their supercell (64 atoms): 51 s on 4 vCPUs (AMD EPYC).", "icet and the learned potential PET-OMat, search for a special quasirandom structure, and its relaxation to start DFT from (64 atoms): 50 s on 4 vCPUs (AMD EPYC).", "Together these used 4.3 vCPU-hours.", "Its runs, timed or not, include those on its pure end members."]}}